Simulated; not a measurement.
{"material": "amorphous SiO₂/largely crystalline HfO₂ with an oxide layer of 50% Ba and 50% Te", "family": "dipole layers between amorphous silica and largely crystalline hafnia", "design": {"dopant": "Te", "codopant": "Ba", "share": 50}, "added_cations_1e14_per_cm2": {"Ba": 3.63, "Te": 3.63}, "method": "Learned potentials made this structure. NEP89 quenched the two films, and PET-MAD relaxed them, and then, with every mass set to 25 u, melted the middle of the stack at 5000 K, held it at 3200 K for 4.5 ps, cooled it to 1400 K in 9 ps and then to 100 K, and relaxed it. r²SCAN at 500 eV (PAW, Γ point, dipole correction) then relaxed it for up to 12 steps, towards 0.12 eV/Å. Atoms tagged 0 stayed where the potentials put them, and those tagged 2 moved as one body. The undoped stacks' and crystalline oxides' values were calculated beforehand in the DFT code, with the same PAW files. A threshold shift is the vacuum step of a blank, which is the same stack with a layer of HfO₂, less this stack's.", "check_against_measurements": "This method missed its check: for six elements, differences between mean shifts were 0.32 V off, where 0.25 was allowed and predicting no change gives 0.44. That supports a large change's direction, and not its size. The other quantities are unchecked. No measured shift was compared for Ba. No measured shift was compared for Te.", "limits": "There is no silicon channel, gate metal or fixed charge, and the layer was put at the interface by hand. The potentials have no explicit long-range electrostatics. PET-MAD's energies favour large dipoles more than r²SCAN's do, so it probably exaggerates differences between layers. The slab's free faces can set its gap. The melt's height is fixed by an assumed volume for each oxide, which the added thickness mostly repeats.", "note": "This is one small glass. Its step scatters from glass to glass by 0.6 to 1.2 V, depending on the layer, so only the mean of many is a prediction. A state's shares are as the DFT code divides it among the atoms, and another division would give other shares.", "zero_of_the_shifts": "The blank only adds HfO₂ to HfO₂, which should shift nothing, yet its vacuum step lies 0.26 ± 0.05 V from that of the stack with no layer, for an unknown cause. So the zero of these shifts is unsure by about that much, and those from the blank were mostly more negative than the measured ones.", "threshold_shift_of_all_cells_V": {"mean": -1.042, "standard_error": 0.08, "cells": 127, "mean_from_the_stack_with_no_layer": -0.766}, "r2SCAN": {"vacuum_step_hafnia_less_silica_eV": -1.234, "slab_gap_eV": 3.634, "highest_filled_state_shares": {"O": 0.93, "Si": 0.02, "Hf": 0.01, "Te": 0.02, "Ba": 0.02}, "lowest_empty_state_shares": {"O": 0.45, "Si": 0.01, "Hf": 0.01, "Te": 0.52, "Ba": 0.01}, "threshold_shift_V": -0.162, "largest_force_left_eV_per_angstrom": 0.102, "dopants": {"Ba": {"effective_coordination_number": 4.84, "oxygen_bond_angstrom": 2.648, "share_of_its_oxygens_on_Si": 0.33, "share_of_its_oxygens_on_Hf": 0.5}, "Te": {"effective_coordination_number": 3.22, "oxygen_bond_angstrom": 1.905, "share_of_its_oxygens_on_Si": 0.18, "share_of_its_oxygens_on_Hf": 0.36}}, "Si_O_Si_bridges": 44, "oxygens_on_one_Si": 9, "O_O_bonds": 0}, "structure_from_the_learned_potentials": {"cell_angstrom": [10.5, 10.5, 30.0], "elements": "O O Si O Si O O O O O Si Si O O O O O O O Si O O Si O O O O O Si O O O O Si O Si O Si O O Si O O O Si O O O Si O Si Si Si Si Si O O O O O O O O O Si Si Si Si O Si O Si O O O Hf O O O O O O O Hf Hf O O O O O Hf Hf O O O O O O Hf Hf O O Hf O Hf O O Hf Hf O Hf Hf O O Hf O Hf O O Hf O O O O O O Hf O Hf O O Hf O O O Hf O Hf Hf O O Hf Hf O O O O O Te O O O O Te Ba Ba Ba O O Ba Te O O Te", "tags": "11101100100001111100010011001010101110101001101101000000001100000111111121221212111222211121221111211111122112211222122221212222112211121122211211111111111111111111", "positions_angstrom": [[1.839, 3.614, 11.617], [0.056, 4.046, 9.74], [1.068, 0.596, 9.168], [2.556, 7.418, 8.744], [6.199, 5.112, 17.16], [7.691, 1.554, 12.717], [2.048, 0.667, 7.917], [3.734, 3.728, 5.983], [1.325, 9.63, 9.853], [0.396, 8.59, 7.699], [4.088, 7.032, 8.394], [5.14, 9.681, 6.864], [4.251, 5.845, 7.306], [7.343, 0.481, 15.046], [4.818, 0.094, 11.406], [0.793, 1.954, 17.319], [0.124, 7.336, 9.829], [4.852, 1.096, 14.519], [7.866, 5.01, 7.594], [4.957, 4.532, 6.668], [5.914, 10.472, 8.066], [8.061, 0.05, 9.549], [1.022, 4.642, 8.557], [4.654, 8.32, 7.604], [9.304, 2.134, 10.572], [6.398, 8.806, 10.204], [7.579, 8.41, 7.895], [7.849, 2.363, 8.334], [7.478, 5.12, 11.234], [9.134, 9.117, 5.822], [0.864, 5.96, 11.778], [1.551, 3.405, 7.645], [7.028, 4.271, 9.952], [1.189, 8.236, 9.047], [6.871, 9.51, 12.774], [10.098, 6.808, 11.231], [4.777, 8.008, 12.043], [7.139, 3.821, 8.414], [3.507, 5.665, 11.806], [9.204, 5.132, 5.451], [2.096, 5.12, 11.135], [6.347, 9.361, 5.789], [3.873, 10.435, 6.191], [2.261, 5.145, 9.52], [5.708, 9.324, 11.605], [7.524, 7.031, 5.708], [6.156, 5.825, 11.831], [10.15, 0.926, 8.447], [2.306, 0.413, 6.333], [1.308, 1.628, 10.385], [7.704, 5.474, 6.046], [7.001, 9.549, 8.889], [0.225, 5.644, 5.839], [2.143, 3.384, 6.103], [7.676, 8.526, 6.27], [5.615, 3.677, 7.885], [6.231, 4.824, 5.639], [2.024, 1.841, 5.6], [4.842, 6.596, 9.729], [8.022, 4.146, 12.344], [0.423, 7.21, 5.383], [0.58, 5.734, 7.433], [1.295, 9.807, 5.668], [1.266, 4.502, 5.274], [0.193, 8.676, 6.108], [4.825, 6.57, 11.335], [7.779, 0.12, 13.528], [8.822, 1.423, 9.226], [8.668, 6.158, 10.928], [8.679, 2.855, 13.009], [5.444, 3.572, 13.922], [0.318, 2.838, 10.977], [9.158, 6.858, 22.891], [2.308, 2.391, 14.875], [7.409, 9.611, 24.664], [5.661, 8.322, 24.285], [5.921, 7.95, 18.873], [2.163, 4.338, 22.701], [3.981, 5.161, 21.054], [3.912, 1.928, 24.723], [8.45, 3.072, 14.6], [6.575, 3.584, 16.729], [7.449, 2.962, 21.008], [9.165, 3.079, 24.289], [0.41, 0.494, 23.19], [5.666, 4.33, 22.704], [0.414, 1.928, 24.718], [9.02, 7.941, 18.929], [0.329, 0.254, 21.02], [7.351, 5.491, 21.019], [9.159, 8.323, 24.283], [9.155, 9.305, 20.529], [3.906, 9.612, 24.659], [7.41, 7.17, 24.711], [2.096, 0.208, 19.022], [9.121, 5.348, 19.087], [3.953, 0.328, 21.008], [5.57, 2.552, 19.444], [7.41, 5.739, 23.185], [7.362, 1.51, 19.586], [9.079, 0.15, 19.008], [0.307, 5.51, 21.057], [5.644, 9.21, 20.49], [0.482, 3.0, 20.51], [2.194, 9.52, 20.642], [3.908, 7.172, 24.711], [3.91, 4.367, 24.657], [2.137, 4.38, 20.535], [0.246, 1.444, 19.216], [0.406, 9.613, 24.655], [3.909, 5.741, 23.185], [7.431, 6.712, 19.318], [7.426, 8.192, 20.868], [7.414, 1.926, 24.726], [3.911, 0.494, 23.197], [0.412, 4.369, 24.652], [6.508, 2.494, 15.069], [5.664, 9.581, 22.706], [2.161, 6.86, 22.887], [5.665, 3.076, 24.291], [2.163, 1.608, 22.903], [4.057, 1.347, 17.096], [5.66, 6.854, 22.894], [3.757, 8.356, 20.325], [2.158, 9.584, 22.701], [9.163, 4.333, 22.701], [2.163, 3.08, 24.287], [5.664, 1.605, 22.91], [3.972, 1.298, 19.097], [5.85, 0.094, 19.007], [9.161, 1.609, 22.905], [7.412, 0.491, 23.198], [10.263, 2.833, 12.603], [2.942, 2.878, 19.584], [8.996, 2.61, 19.042], [2.159, 8.324, 24.28], [0.601, 8.265, 20.338], [5.741, 4.186, 20.604], [0.41, 5.743, 23.179], [7.415, 4.367, 24.659], [9.154, 9.584, 22.704], [9.187, 4.016, 20.587], [0.178, 6.614, 19.21], [0.411, 7.173, 24.707], [1.956, 5.688, 19.065], [0.759, 6.705, 14.446], [4.846, 5.603, 16.449], [9.368, 10.217, 13.571], [10.016, 6.038, 15.738], [7.365, 6.267, 17.138], [4.544, 9.21, 16.22], [9.79, 7.968, 12.328], [0.454, 6.817, 17.161], [3.623, 0.239, 15.627], [3.345, 4.874, 14.605], [3.642, 7.289, 17.898], [4.211, 2.245, 12.051], [5.961, 5.154, 18.831], [0.782, 4.401, 15.817], [7.139, 9.015, 16.741], [10.498, 8.666, 13.941], [7.472, 0.213, 21.084], [9.214, 8.044, 15.184], [0.563, 2.501, 15.521]]}, "structure_after_r2SCAN": {"cell_angstrom": [10.5, 10.5, 30.0], "elements": "O O Si O Si O O O O O Si Si O O O O O O O Si O O Si O O O O O Si O O O O Si O Si O Si O O Si O O O Si O O O Si O Si Si Si Si Si O O O O O O O O O Si Si Si Si O Si O Si O O O Hf O O O O O O O Hf Hf O O O O O Hf Hf O O O O O O Hf Hf O O Hf O Hf O O Hf Hf O Hf Hf O O Hf O Hf O O Hf O O O O O O Hf O Hf O O Hf O O O Hf O Hf Hf O O Hf Hf O O O O O Te O O O O Te Ba Ba Ba O O Ba Te O O Te", "tags": "11101100100001111100010011001010101110101001101101000000001100000111111121221212111222211121221111211111122112211222122221212222112211121122211211111111111111111111", "positions_angstrom": [[1.816, 3.609, 11.624], [0.052, 4.042, 9.734], [1.064, 0.598, 9.168], [2.556, 7.418, 8.744], [6.162, 5.015, 17.241], [7.704, 1.488, 12.717], [2.048, 0.667, 7.917], [3.734, 3.728, 5.983], [1.336, 9.635, 9.844], [0.396, 8.59, 7.699], [4.088, 7.032, 8.394], [5.14, 9.681, 6.864], [4.251, 5.845, 7.306], [7.32, 0.412, 15.058], [4.822, 0.059, 11.403], [0.785, 1.896, 17.43], [0.128, 7.362, 9.869], [4.804, 1.003, 14.603], [7.866, 5.01, 7.594], [4.957, 4.532, 6.668], [5.914, 10.472, 8.066], [8.059, 0.049, 9.548], [1.022, 4.642, 8.557], [4.654, 8.32, 7.604], [9.294, 2.135, 10.568], [6.406, 8.793, 10.196], [7.579, 8.41, 7.895], [7.849, 2.363, 8.334], [7.482, 5.086, 11.242], [9.134, 9.117, 5.822], [0.893, 5.968, 11.796], [1.551, 3.405, 7.645], [7.028, 4.264, 9.949], [1.189, 8.236, 9.047], [6.87, 9.46, 12.776], [10.102, 6.787, 11.257], [4.773, 7.984, 12.037], [7.139, 3.821, 8.414], [3.522, 5.634, 11.805], [9.204, 5.132, 5.451], [2.102, 5.109, 11.14], [6.347, 9.361, 5.789], [3.873, 10.435, 6.191], [2.258, 5.142, 9.524], [5.713, 9.292, 11.602], [7.524, 7.031, 5.708], [6.171, 5.818, 11.831], [10.147, 0.925, 8.447], [2.306, 0.413, 6.333], [1.294, 1.626, 10.392], [7.704, 5.474, 6.046], [7.001, 9.549, 8.889], [0.225, 5.644, 5.839], [2.143, 3.384, 6.103], [7.676, 8.526, 6.27], [5.615, 3.677, 7.885], [6.231, 4.824, 5.639], [2.024, 1.841, 5.6], [4.841, 6.583, 9.727], [7.975, 4.092, 12.361], [0.423, 7.21, 5.383], [0.58, 5.734, 7.433], [1.295, 9.807, 5.668], [1.266, 4.502, 5.274], [0.193, 8.676, 6.108], [4.832, 6.544, 11.333], [7.775, 0.064, 13.542], [8.817, 1.421, 9.226], [8.699, 6.091, 10.932], [8.655, 2.811, 13.022], [5.406, 3.505, 13.972], [0.3, 2.838, 10.983], [9.134, 6.685, 22.991], [2.271, 2.406, 14.999], [7.385, 9.438, 24.764], [5.638, 8.149, 24.385], [5.874, 7.819, 18.962], [2.139, 4.165, 22.801], [3.956, 5.02, 21.151], [3.889, 1.755, 24.823], [8.403, 3.013, 14.612], [6.54, 3.5, 16.771], [7.429, 2.824, 21.106], [9.141, 2.906, 24.389], [0.386, 0.321, 23.29], [5.643, 4.157, 22.804], [0.39, 1.755, 24.818], [8.995, 7.808, 19.038], [0.313, 0.116, 21.121], [7.322, 5.35, 21.11], [9.136, 8.15, 24.383], [9.132, 9.163, 20.626], [3.882, 9.439, 24.759], [7.386, 6.998, 24.811], [2.076, 0.078, 19.111], [9.099, 5.219, 19.171], [3.924, 0.186, 21.101], [5.538, 2.408, 19.578], [7.386, 5.566, 23.284], [7.34, 1.372, 19.699], [9.075, 0.019, 19.119], [0.28, 5.372, 21.148], [5.614, 9.067, 20.579], [0.458, 2.868, 20.607], [2.169, 9.387, 20.742], [3.884, 7.0, 24.81], [3.887, 4.195, 24.756], [2.115, 4.246, 20.623], [0.232, 1.318, 19.318], [0.382, 9.44, 24.755], [3.885, 5.568, 23.284], [7.399, 6.586, 19.406], [7.393, 8.047, 20.956], [7.391, 1.753, 24.826], [3.887, 0.321, 23.297], [0.388, 4.196, 24.752], [6.478, 2.436, 15.101], [5.64, 9.408, 22.806], [2.137, 6.688, 22.987], [5.641, 2.903, 24.391], [2.14, 1.435, 23.002], [4.06, 1.211, 17.19], [5.636, 6.682, 22.994], [3.722, 8.216, 20.426], [2.134, 9.411, 22.801], [9.139, 4.16, 22.801], [2.14, 2.907, 24.387], [5.64, 1.432, 23.009], [3.947, 1.165, 19.197], [5.83, -0.042, 19.1], [9.137, 1.436, 23.005], [7.388, 0.318, 23.298], [10.24, 2.825, 12.607], [2.919, 2.737, 19.69], [8.972, 2.478, 19.141], [2.136, 8.152, 24.38], [0.584, 8.129, 20.436], [5.719, 4.057, 20.701], [0.386, 5.57, 23.279], [7.391, 4.194, 24.759], [9.131, 9.411, 22.804], [9.159, 3.884, 20.672], [0.152, 6.484, 19.306], [0.387, 7.0, 24.806], [1.918, 5.532, 19.137], [0.772, 6.672, 14.538], [4.797, 5.515, 16.554], [9.367, 10.163, 13.593], [10.026, 6.03, 15.817], [7.32, 6.177, 17.222], [4.468, 9.102, 16.252], [9.746, 7.873, 12.414], [0.435, 6.787, 17.255], [3.588, 0.159, 15.712], [3.329, 4.855, 14.657], [3.572, 7.185, 17.985], [4.092, 2.14, 12.146], [5.95, 5.006, 18.914], [0.759, 4.383, 15.988], [7.065, 8.912, 16.784], [10.489, 8.63, 13.973], [7.444, 0.062, 21.183], [9.247, 8.037, 15.263], [0.548, 2.496, 15.664]]}, "run_times": ["melt and quench of 2 cells with the learned potential PET-MAD, 64 runs (164 atoms): 2,436 to 5,922 s each on 4 vCPUs (AMD EPYC, Intel Xeon).", "r²SCAN relaxation, 127 runs (164 atoms): 134 to 1,048 s each on 16 vCPUs (AMD EPYC, Intel Xeon).", "HSE06 single point, 4 runs (164 atoms): 400 to 877 s each on 16 vCPUs (AMD EPYC, Intel Xeon)."]}